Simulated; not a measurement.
{"formula": "Na2Be4(B2O5)(BO3)2", "space_group": "P1", "property": "relaxed structure and ground state", "method": {"name": "vdW-DF3-opt2", "program": "VASP 6.6.1", "in_general": "The crystal is relaxed with density functional theory in VASP, a plane-wave PAW code, using vdW-DF3-opt2, a nonlocal van der Waals functional, with spin. DFT starts from a learned potential's guess (PET-MAD or PET-OMat) where that lies near the starting structure, and from the starting structure too where the guess goes far. A few collinear magnetic orders are tried wherever a moment survives, and the relaxation keeps the starting symmetry unless such an order lowers it. All this is at 0 K, for perfectly ordered crystals, without zero-point energy, spin–orbit coupling or a Hubbard U. VASP gives the energies, forces and stresses, and our own optimiser moves the atoms and the cell, with the stress corrected for the finite cutoff."}, "structure": {"cell": {"a": 8.876, "b": 12.718, "c": 15.285, "alpha": 89.99, "beta": 89.99, "gamma": 69.46}, "sites": [["Na", "1a", 0, 0, 0], ["Na", "1a", 0.0091, 0.501, 0.663], ["Na", "1a", 0.0214, 0.4367, 0.2034], ["Na", "1a", 0.0269, 0.9555, 0.5318], ["Na", "1a", 0.1118, 0.5468, 0.9001], ["Na", "1a", 0.1212, 0.9861, 0.762], ["Na", "1a", 0.1265, 0.4702, 0.4357], ["Na", "1a", 0.1808, 0.9131, 0.2971], ["Na", "1a", 0.4735, 0.0335, 0.7958], ["Na", "1a", 0.5244, 0.4877, 0.9361], ["Na", "1a", 0.5247, 0.9691, 0.2608], ["Na", "1a", 0.5269, 0.418, 0.4018], ["Na", "1a", 0.6216, 0.0025, 0.0372], ["Na", "1a", 0.6267, 0.5152, 0.6995], ["Na", "1a", 0.6442, 0.9661, 0.5088], ["Na", "1a", 0.6516, 0.4444, 0.1602], ["Be", "1a", 0.0322, 0.7977, 0.8857], ["Be", "1a", 0.0342, 0.267, 0.0597], ["Be", "1a", 0.0434, 0.2758, 0.55], ["Be", "1a", 0.0624, 0.7417, 0.3917], ["Be", "1a", 0.0962, 0.1915, 0.8879], ["Be", "1a", 0.1008, 0.6914, 0.0538], ["Be", "1a", 0.1058, 0.153, 0.3956], ["Be", "1a", 0.1107, 0.6613, 0.5607], ["Be", "1a", 0.2868, 0.3023, 0.8044], ["Be", "1a", 0.2993, 0.7802, 0.6353], ["Be", "1a", 0.3077, 0.2565, 0.3075], ["Be", "1a", 0.3123, 0.7741, 0.1448], ["Be", "1a", 0.3309, 0.1846, 0.6442], ["Be", "1a", 0.3325, 0.704, 0.8076], ["Be", "1a", 0.3328, 0.1813, 0.1355], ["Be", "1a", 0.3584, 0.653, 0.3009], ["Be", "1a", 0.532, 0.2844, 0.061], ["Be", "1a", 0.5381, 0.7938, 0.8961], ["Be", "1a", 0.5453, 0.2558, 0.5539], ["Be", "1a", 0.5494, 0.7579, 0.3882], ["Be", "1a", 0.5878, 0.1953, 0.894], ["Be", "1a", 0.6043, 0.673, 0.0505], ["Be", "1a", 0.609, 0.6809, 0.5597], ["Be", "1a", 0.6172, 0.1488, 0.3863], ["Be", "1a", 0.7893, 0.2965, 0.8098], ["Be", "1a", 0.8052, 0.7657, 0.1463], ["Be", "1a", 0.8059, 0.7889, 0.6366], ["Be", "1a", 0.8144, 0.255, 0.3048], ["Be", "1a", 0.8268, 0.7009, 0.8038], ["Be", "1a", 0.8334, 0.1685, 0.137], ["Be", "1a", 0.8349, 0.1925, 0.6461], ["Be", "1a", 0.8539, 0.6567, 0.3113], ["B", "1a", 0.0597, 0.243, 0.7226], ["B", "1a", 0.0704, 0.7284, 0.7234], ["B", "1a", 0.0775, 0.1971, 0.2241], ["B", "1a", 0.0816, 0.7113, 0.2232], ["B", "1a", 0.3005, 0.2515, 0.973], ["B", "1a", 0.3033, 0.4865, 0.0906], ["B", "1a", 0.3097, 0.7507, 0.9749], ["B", "1a", 0.315, 0.9901, 0.9378], ["B", "1a", 0.3175, 0.4612, 0.2583], ["B", "1a", 0.3195, 0.9755, 0.1073], ["B", "1a", 0.3293, 0.981, 0.6065], ["B", "1a", 0.3302, 0.2055, 0.4731], ["B", "1a", 0.3334, 0.7077, 0.4736], ["B", "1a", 0.3388, 0.9597, 0.4376], ["B", "1a", 0.3439, 0.4927, 0.7619], ["B", "1a", 0.3498, 0.4611, 0.5915], ["B", "1a", 0.5624, 0.7513, 0.7232], ["B", "1a", 0.5644, 0.2343, 0.7249], ["B", "1a", 0.5728, 0.2093, 0.2226], ["B", "1a", 0.5887, 0.6956, 0.2219], ["B", "1a", 0.7976, -0.0029, 0.8486], ["B", "1a", 0.8073, 0.2405, 0.9741], ["B", "1a", 0.8148, 0.7434, 0.974], ["B", "1a", 0.8159, 0.4753, 0.5163], ["B", "1a", 0.8178, 0.222, 0.4731], ["B", "1a", 0.8186, 0.9905, 0.6808], ["B", "1a", 0.8203, 0.4578, 0.3507], ["B", "1a", 0.8245, 0.7231, 0.4725], ["B", "1a", 0.8333, 0.9657, 0.1811], ["B", "1a", 0.8382, 0.493, 0.8468], ["B", "1a", 0.842, 0.4734, 0.015], ["B", "1a", 0.8666, 0.9499, 0.3501], ["O", "1a", 0.0027, 0.7156, 0.1455], ["O", "1a", 0.0104, 0.1792, 0.3012], ["O", "1a", 0.0144, 0.6929, 0.3006], ["O", "1a", 0.1847, 0.0219, 0.4155], ["O", "1a", 0.2009, 0.5305, 0.5668], ["O", "1a", 0.2058, 0.2584, 0.7218], ["O", "1a", 0.2061, 0.5627, 0.034], ["O", "1a", 0.2117, 0.75, 0.7222], ["O", "1a", 0.2127, 0.0623, 0.8798], ["O", "1a", 0.2154, 0.2248, 0.2232], ["O", "1a", 0.2168, 0.2669, 0.8957], ["O", "1a", 0.2266, 0.2429, 0.0505], ["O", "1a", 0.2281, 0.7274, 0.2259], ["O", "1a", 0.228, 0.7619, 0.8962], ["O", "1a", 0.2287, 0.7597, 0.0528], ["O", "1a", 0.2425, 0.7263, 0.5494], ["O", "1a", 0.2433, 0.2267, 0.5496], ["O", "1a", 0.2444, 0.4776, 0.1754], ["O", "1a", 0.2474, 0.2115, 0.3955], ["O", "1a", 0.2472, 0.9128, 0.6302], ["O", "1a", 0.2562, 0.4332, 0.7953], ["O", "1a", 0.257, 0.98, 0.0218], ["O", "1a", 0.2619, 0.6947, 0.3962], ["O", "1a", 0.2876, 0.3869, 0.3146], ["O", "1a", 0.3022, 0.8998, 0.1652], ["O", "1a", 0.3547, 0.0558, 0.6626], ["O", "1a", 0.383, 0.57, 0.8109], ["O", "1a", 0.3951, 0.0486, 0.1295], ["O", "1a", 0.3955, 0.9708, 0.5216], ["O", "1a", 0.4063, 0.4711, 0.6764], ["O", "1a", 0.4108, 0.5218, 0.2824], ["O", "1a", 0.4431, 0.8894, 0.3791], ["O", "1a", 0.4471, 0.3844, 0.5355], ["O", "1a", 0.4549, 0.417, 0.068], ["O", "1a", 0.4614, 0.2389, 0.9748], ["O", "1a", 0.4679, 0.9254, 0.9148], ["O", "1a", 0.4731, 0.7273, 0.9721], ["O", "1a", 0.4811, 0.755, 0.8007], ["O", "1a", 0.4857, 0.2289, 0.8025], ["O", "1a", 0.4891, 0.7056, 0.4747], ["O", "1a", 0.489, 0.221, 0.1457], ["O", "1a", 0.4953, 0.1817, 0.4737], ["O", "1a", 0.4983, 0.2137, 0.648], ["O", "1a", 0.4982, 0.7242, 0.6477], ["O", "1a", 0.5058, 0.1856, 0.298], ["O", "1a", 0.5088, 0.6954, 0.1447], ["O", "1a", 0.514, 0.6936, 0.3006], ["O", "1a", 0.6898, 0.5421, 0.035], ["O", "1a", 0.6923, 0.0644, 0.9076], ["O", "1a", 0.7049, 0.2575, 0.7246], ["O", "1a", 0.7079, 0.7672, 0.7222], ["O", "1a", 0.7207, 0.2218, 0.2229], ["O", "1a", 0.7181, 0.2609, 0.8987], ["O", "1a", 0.7223, 0.0186, 0.3825], ["O", "1a", 0.725, 0.5536, 0.5736], ["O", "1a", 0.7309, 0.2429, 0.0529], ["O", "1a", 0.7332, 0.7539, 0.5477], ["O", "1a", 0.7351, 0.2265, 0.395], ["O", "1a", 0.735, 0.7486, 0.8961], ["O", "1a", 0.7399, 0.2239, 0.5509], ["O", "1a", 0.7387, 0.7382, 0.0513], ["O", "1a", 0.743, 0.6976, 0.2221], ["O", "1a", 0.742, -0.0011, 0.7625], ["O", "1a", 0.746, 0.7278, 0.3944], ["O", "1a", 0.7454, 0.8985, 0.1641], ["O", "1a", 0.751, 0.4629, 0.4341], ["O", "1a", 0.7547, 0.4277, 0.8191], ["O", "1a", 0.7974, 0.3844, 0.2912], ["O", "1a", 0.8098, 0.9122, 0.6225], ["O", "1a", 0.8464, 0.0412, 0.1206], ["O", "1a", 0.8651, 0.5692, 0.7915], ["O", "1a", 0.9004, 0.0602, 0.6611], ["O", "1a", 0.905, 0.4819, 0.9315], ["O", "1a", 0.9065, 0.5249, 0.3302], ["O", "1a", 0.9095, 0.9589, 0.2623], ["O", "1a", 0.9305, 0.3963, 0.074], ["O", "1a", 0.9507, 0.9295, 0.8707], ["O", "1a", 0.9699, 0.4083, 0.5364], ["O", "1a", 0.9702, 0.7446, 0.9729], ["O", "1a", 0.9718, 0.2157, 0.9729], ["O", "1a", 0.9762, 0.2126, 0.4728], ["O", "1a", 0.9805, 0.8748, 0.401], ["O", "1a", 0.9829, 0.2414, 0.6449], ["O", "1a", 0.9874, 0.2295, 0.7998], ["O", "1a", 0.9907, 0.6878, 0.4742], ["O", "1a", 0.9953, 0.7281, 0.8022], ["O", "1a", 1.0003, 0.7066, 0.6484], ["O", "1a", 1.0027, 0.1948, 0.1453]], "relaxed_in": "vdW-DF3-opt2", "starting_structure": "a measured one from the Crystallography Open Database", "before_relaxation": {"space_group": "P1", "cell": {"a": 8.844, "b": 12.735, "c": 15.25, "alpha": 89.93, "beta": 89.99, "gamma": 69.72}, "sites": [["Na", "1a", 0, 0, 0], ["Na", "1a", 0.0025, 0.5098, 0.6592], ["Na", "1a", 0.0174, 0.4469, 0.1992], ["Na", "1a", 0.0224, 0.9625, 0.5289], ["Na", "1a", 0.1113, 0.5504, 0.8976], ["Na", "1a", 0.1203, 0.9934, 0.7582], ["Na", "1a", 0.124, 0.4772, 0.4324], ["Na", "1a", 0.1764, 0.9208, 0.2933], ["Na", "1a", 0.472, 0.0388, 0.7917], ["Na", "1a", 0.5167, 0.4963, 0.934], ["Na", "1a", 0.5195, 0.9737, 0.256], ["Na", "1a", 0.5231, 0.4264, 0.3996], ["Na", "1a", 0.6191, 0.0129, 0.0351], ["Na", "1a", 0.6266, 0.5157, 0.694], ["Na", "1a", 0.6404, 0.9753, 0.5073], ["Na", "1a", 0.6527, 0.4481, 0.1559], ["Be", "1a", 0.0294, 0.8028, 0.8827], ["Be", "1a", 0.0321, 0.2748, 0.0568], ["Be", "1a", 0.0405, 0.2827, 0.5473], ["Be", "1a", 0.0571, 0.751, 0.3886], ["Be", "1a", 0.0942, 0.1981, 0.8851], ["Be", "1a", 0.1, 0.6957, 0.051], ["Be", "1a", 0.1042, 0.1602, 0.3929], ["Be", "1a", 0.1083, 0.6684, 0.5578], ["Be", "1a", 0.2859, 0.3081, 0.802], ["Be", "1a", 0.2971, 0.7875, 0.6321], ["Be", "1a", 0.3056, 0.2641, 0.3047], ["Be", "1a", 0.3092, 0.7814, 0.1414], ["Be", "1a", 0.3294, 0.1906, 0.6412], ["Be", "1a", 0.3289, 0.7095, 0.8042], ["Be", "1a", 0.3299, 0.1873, 0.1324], ["Be", "1a", 0.3536, 0.662, 0.2982], ["Be", "1a", 0.5298, 0.2902, 0.0581], ["Be", "1a", 0.5354, 0.7984, 0.8928], ["Be", "1a", 0.5425, 0.2648, 0.5514], ["Be", "1a", 0.5459, 0.7662, 0.3854], ["Be", "1a", 0.5873, 0.201, 0.8906], ["Be", "1a", 0.6022, 0.6788, 0.0479], ["Be", "1a", 0.6065, 0.6871, 0.557], ["Be", "1a", 0.6148, 0.1574, 0.3841], ["Be", "1a", 0.7879, 0.3041, 0.8077], ["Be", "1a", 0.8017, 0.7743, 0.1429], ["Be", "1a", 0.8032, 0.7953, 0.6339], ["Be", "1a", 0.8116, 0.2641, 0.302], ["Be", "1a", 0.8241, 0.706, 0.8007], ["Be", "1a", 0.8313, 0.1758, 0.1346], ["Be", "1a", 0.8325, 0.1986, 0.643], ["Be", "1a", 0.8495, 0.6652, 0.3087], ["B", "1a", 0.0581, 0.2491, 0.7201], ["B", "1a", 0.0668, 0.736, 0.7201], ["B", "1a", 0.0751, 0.2052, 0.2217], ["B", "1a", 0.0776, 0.719, 0.2201], ["B", "1a", 0.2983, 0.2576, 0.9704], ["B", "1a", 0.3018, 0.4925, 0.0885], ["B", "1a", 0.3069, 0.7564, 0.9718], ["B", "1a", 0.3118, 0.9954, 0.9335], ["B", "1a", 0.3141, 0.4692, 0.2566], ["B", "1a", 0.3169, 0.982, 0.1032], ["B", "1a", 0.3259, 0.9886, 0.6025], ["B", "1a", 0.3265, 0.2142, 0.4708], ["B", "1a", 0.3291, 0.7163, 0.4704], ["B", "1a", 0.3363, 0.9676, 0.4331], ["B", "1a", 0.3386, 0.4991, 0.7599], ["B", "1a", 0.3451, 0.4696, 0.5889], ["B", "1a", 0.56, 0.7553, 0.7199], ["B", "1a", 0.5625, 0.241, 0.722], ["B", "1a", 0.5708, 0.2164, 0.22], ["B", "1a", 0.585, 0.7037, 0.2192], ["B", "1a", 0.7959, 0.003, 0.8471], ["B", "1a", 0.8056, 0.2468, 0.9714], ["B", "1a", 0.8122, 0.749, 0.9709], ["B", "1a", 0.8126, 0.482, 0.5125], ["B", "1a", 0.8151, 0.2298, 0.4704], ["B", "1a", 0.8161, 0.9964, 0.678], ["B", "1a", 0.8167, 0.4661, 0.3471], ["B", "1a", 0.8209, 0.7303, 0.4698], ["B", "1a", 0.83, 0.973, 0.179], ["B", "1a", 0.8353, 0.499, 0.8435], ["B", "1a", 0.8389, 0.4804, 0.0116], ["B", "1a", 0.8614, 0.9582, 0.3486], ["O", "1a", 0, 0.7215, 0.1423], ["O", "1a", 0.0072, 0.1879, 0.2985], ["O", "1a", 0.0105, 0.701, 0.2976], ["O", "1a", 0.1843, 0.0297, 0.4107], ["O", "1a", 0.1979, 0.5389, 0.5634], ["O", "1a", 0.2043, 0.2634, 0.7195], ["O", "1a", 0.2068, 0.5687, 0.0318], ["O", "1a", 0.2081, 0.7584, 0.719], ["O", "1a", 0.2094, 0.0693, 0.8768], ["O", "1a", 0.2144, 0.2308, 0.2205], ["O", "1a", 0.2153, 0.273, 0.893], ["O", "1a", 0.2244, 0.2505, 0.0481], ["O", "1a", 0.2242, 0.735, 0.2226], ["O", "1a", 0.2254, 0.768, 0.8933], ["O", "1a", 0.2256, 0.7662, 0.0497], ["O", "1a", 0.2391, 0.735, 0.5465], ["O", "1a", 0.2398, 0.2351, 0.5467], ["O", "1a", 0.2416, 0.4859, 0.1728], ["O", "1a", 0.2447, 0.2201, 0.3927], ["O", "1a", 0.2468, 0.9201, 0.6258], ["O", "1a", 0.2545, 0.4376, 0.7924], ["O", "1a", 0.2555, 0.9848, 0.0178], ["O", "1a", 0.2571, 0.7049, 0.3931], ["O", "1a", 0.285, 0.3937, 0.311], ["O", "1a", 0.2996, 0.9064, 0.1613], ["O", "1a", 0.3532, 0.0625, 0.658], ["O", "1a", 0.3751, 0.5769, 0.8082], ["O", "1a", 0.3909, 0.0552, 0.1254], ["O", "1a", 0.3922, 0.9803, 0.5174], ["O", "1a", 0.4007, 0.4792, 0.6742], ["O", "1a", 0.4037, 0.5311, 0.2819], ["O", "1a", 0.4402, 0.8964, 0.3763], ["O", "1a", 0.4438, 0.3934, 0.5339], ["O", "1a", 0.452, 0.4222, 0.0659], ["O", "1a", 0.46, 0.2443, 0.972], ["O", "1a", 0.4625, 0.9301, 0.9092], ["O", "1a", 0.4704, 0.7326, 0.9692], ["O", "1a", 0.4804, 0.7574, 0.7976], ["O", "1a", 0.4844, 0.235, 0.7996], ["O", "1a", 0.4855, 0.713, 0.4713], ["O", "1a", 0.4882, 0.2256, 0.1429], ["O", "1a", 0.4914, 0.1917, 0.4707], ["O", "1a", 0.4961, 0.2211, 0.645], ["O", "1a", 0.4957, 0.7302, 0.6441], ["O", "1a", 0.5042, 0.1928, 0.2956], ["O", "1a", 0.5056, 0.7025, 0.1416], ["O", "1a", 0.51, 0.7018, 0.2974], ["O", "1a", 0.6881, 0.5491, 0.0326], ["O", "1a", 0.69, 0.071, 0.9044], ["O", "1a", 0.7025, 0.2645, 0.7218], ["O", "1a", 0.7059, 0.7716, 0.7191], ["O", "1a", 0.7174, 0.2304, 0.22], ["O", "1a", 0.7169, 0.267, 0.8955], ["O", "1a", 0.72, 0.0286, 0.382], ["O", "1a", 0.722, 0.5607, 0.5693], ["O", "1a", 0.7288, 0.2491, 0.05], ["O", "1a", 0.7309, 0.7604, 0.5451], ["O", "1a", 0.7321, 0.2351, 0.3921], ["O", "1a", 0.7324, 0.755, 0.8931], ["O", "1a", 0.7364, 0.2334, 0.5482], ["O", "1a", 0.7355, 0.7455, 0.0484], ["O", "1a", 0.7384, 0.7074, 0.2192], ["O", "1a", 0.7413, 0.0055, 0.7604], ["O", "1a", 0.7425, 0.7351, 0.3914], ["O", "1a", 0.745, 0.9058, 0.1601], ["O", "1a", 0.7489, 0.4701, 0.4306], ["O", "1a", 0.753, 0.4337, 0.8154], ["O", "1a", 0.7941, 0.3926, 0.2882], ["O", "1a", 0.806, 0.9188, 0.6212], ["O", "1a", 0.8453, 0.0487, 0.1197], ["O", "1a", 0.8631, 0.5754, 0.7892], ["O", "1a", 0.8957, 0.0671, 0.6572], ["O", "1a", 0.9011, 0.4884, 0.9285], ["O", "1a", 0.9014, 0.5335, 0.3259], ["O", "1a", 0.903, 0.9671, 0.2608], ["O", "1a", 0.9279, 0.4038, 0.0701], ["O", "1a", 0.9465, 0.9344, 0.8699], ["O", "1a", 0.9655, 0.4145, 0.534], ["O", "1a", 0.9684, 0.7486, 0.9699], ["O", "1a", 0.9691, 0.2234, 0.9701], ["O", "1a", 0.9747, 0.2181, 0.4702], ["O", "1a", 0.9746, 0.883, 0.3982], ["O", "1a", 0.9812, 0.247, 0.6426], ["O", "1a", 0.9853, 0.236, 0.7972], ["O", "1a", 0.9874, 0.6957, 0.471], ["O", "1a", 0.9923, 0.7348, 0.799], ["O", "1a", 0.9978, 0.714, 0.645], ["O", "1a", 0.9995, 0.2037, 0.1427]]}}, "values": {"volume_Å3_per_atom": 9.62, "density_g_per_cm3": 2.48, "formation_energy_eV_per_atom": -2.662, "band_gap_eV": 4.88, "least_direct_gap_eV": 4.88, "magnetic_order": "none"}, "measured": ["The calculation began from the structure of COD 4121298 (Journal of the American Chemical Society, 2013, doi:10.1021/ja410543w)."], "notes_on_the_results": {"notes": ["Relaxed Na₂Be₄(B₂O₅)(BO₃)₂: space group P1, 168 atoms in the primitive cell, 9.62 Å³ per atom, 2.48 g/cm³", "Neighbours: Na1 has 7 O (3 at 2.23 to 2.28 and 4 at 2.70 to 3.12 Å) and 2 Be at 2.99 and 3.04 Å [2 more O at 3.27 to 3.33 Å]. Na2 has 7 O at 2.34 to 3.10 Å and 1 Be at 2.95 Å [2 more O at 3.40 to 3.42 Å]. Na3 has 6 O (3 at 2.26 to 2.29 and 3 at 2.66 to 2.80 Å) [1 more O at 3.26 Å]. Na4 and Na13 have 6 O at 2.30 to 3.00 Å [more O from 3.09 Å]. Na5 has 7 O (3 at 2.24 to 2.31 and 4 at 2.63 to 2.87 Å) [1 more O at 3.25 Å]. Na6 has 7 O (4 at 2.32 to 2.52 and 3 at 2.89 to 2.96 Å) [2 more O at 3.31 to 3.37 Å]. Na7 has 5 O at 2.32 to 2.67 Å [2 more O at 3.07 to 3.14 Å]. Na8 has 6 O at 2.26 to 2.57 Å [1 more O at 3.02 Å]. Na9 has 6 O at 2.26 to 2.72 Å [2 more O at 3.21 to 3.28 Å]. Na10 has 7 O at 2.33 to 3.04 Å [2 more O at 3.35 to 3.45 Å]. Na11 has 6 O (3 at 2.31 to 2.37 and 3 at 2.76 to 2.83 Å) [2 more O at 3.37 Å]. Na12 has 5 O at 2.25 to 2.65 Å [1 more O at 2.84 Å]. Na14 has 7 O (3 at 2.23 to 2.24 and 4 at 2.62 to 3.13 Å) and 2 Be at 2.97 and 3.14 Å [1 more O at 3.26 Å]. Na15 has 5 O (3 at 2.20 to 2.23 and 2 at 2.60 to 2.65 Å) [1 more O at 3.05 Å]. Na16 has 8 O (3 at 2.36 to 2.37 and 5 at 2.68 to 3.00 Å) and 1 Be at 3.01 Å [2 more O at 3.50 to 3.59 Å]. Be1 to Be32 have 4 O at 1.58 to 1.70 Å [BeO₄ tetrahedron, angles 104 to 118°]. B1 to B32 have 3 O at 1.36 to 1.42 Å. O1 to O3, O11, O12, O14, O17, O19, O23, O38, O40, O41, O43, O47, O51, O59 to O62, O64, O81, O83 and O88 have 1 B at 1.37 to 1.39 Å and 2 Be at 1.62 to 1.68 Å. O4, O21, O25, O31, O36, O54, O55, O67 to O69 and O76 have 1 B at 1.36 to 1.37 Å, 1 Be at 1.59 to 1.61 Å and 2 Na (1 at 2.22 to 2.36 and 1 at 2.58 to 2.88 Å). O5, O9, O20, O28, O32, O34, O48, O65, O72, O74, O77, O78 and O82 have 1 B at 1.36 to 1.37 Å, 1 Be at 1.58 to 1.61 Å and 2 Na at 2.28 to 2.57 Å. O6, O8, O15, O16, O35, O37, O46, O50, O52, O53, O56 and O84 have 1 B at 1.37 to 1.38 Å, 2 Be at 1.63 to 1.68 Å and 1 Na at 2.84 to 3.13 Å. O7 and O26 have 1 B at 1.36 Å, 1 Be at 1.60 Å and 2 Na (1 at 2.25 to 2.26 and 1 at 2.95 to 3.04 Å). O10, O13, O39, O42, O44, O45, O57, O58, O79, O80 and O85 to O87 have 1 B at 1.38 to 1.39 Å, 2 Be at 1.63 to 1.70 Å and 1 Na at 2.49 to 2.76 Å. O18, O22, O29, O30, O63, O66, O73 and O75 have 2 B at 1.40 to 1.42 Å (128 to 138° apart) and 1 Na at 2.20 to 2.33 Å. O24, O27, O49 and O71 have 1 B at 1.36 to 1.37 Å, 1 Be at 1.60 to 1.61 Å and 3 Na (1 at 2.30 to 2.35 and 2 at 2.65 to 2.92 Å). O33 has 1 B at 1.36 Å, 1 Be at 1.59 Å and 1 Na at 2.25 Å. O70 has 1 B at 1.37 Å, 1 Be at 1.60 Å and 2 Na at 2.24 and 2.56 Å. The shortest Be–Be distance is 2.74 Å, Na–B 2.74 Å, Na–Be 2.91 Å and Na–Na 3.32 Å.", "DFT ends in this structure both from the starting structure and from a learned potential's guess.", "Formation energy: −2.662 eV per atom, from bcc Na (space group Im-3m), hcp Be (space group P6_3/mmc), α-rhombohedral B (space group R-3m) and O₂ molecules.", "Magnetism: no moments survive from a start with parallel spins.", "Band gap (vdW-DF3-opt2): 4.88 eV, direct, at Γ."]}, "run_times": {"this_calculation": ["The learned potential PET-MAD, first guess at the structure, which DFT may not use (168 atoms): 5.6 min on 4 vCPUs (AMD EPYC).", "VASP, vdW-DF3-opt2 single point, 3 runs (168 atoms): from 32 min (4 k-points, spin-polarised, light settings) to 60 min (12 k-points) on 32 vCPUs (AMD EPYC), summing to 2.1 h.", "The learned potential PET-OMat, finite-difference Hessian to precondition DFT's relaxation, 2 runs (168 atoms): 4.9 min each on 4 vCPUs (Intel Xeon).", "VASP, vdW-DF3-opt2 relaxation, 2 runs (168 atoms, 4 k-points): 2.1 h (5 steps) and 2.6 h (7 steps) on 32 vCPUs (AMD EPYC).", "VASP, vdW-DF3-opt2 single point with band energies (168 atoms, 8 k-points, bands at 59 k-points): 5.3 h on 32 vCPUs (AMD EPYC).", "Together these used 389 vCPU-hours."]}}